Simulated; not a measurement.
{"title": "S in place of Si, by its depth in Si(001)-2×1, with its top layer of Sb", "sort": "surface segregation", "process": "epitaxy on Si from the vapour, or its doping, pretreatment or contamination", "equation": "S (deep) + Si (shallow) → S (shallow) + Si (deep)", "surface": "Si(001)-2×1, with its top layer of Sb: rows of dimers, eight to a cell. It is clean.", "series": [{"series": "surface segregation, as the dopant changes (crystal: Si; face: (001)-2×1; cover: none; top layers: with its top layer of Sb; where the dopant replaces only Si, whose outermost layer is the buried second one)", "what_changes": "the dopant", "here": "S"}, {"series": "surface segregation, as the top layers change (dopant: S; crystal: Si; face: (001)-2×1; cover: none)", "what_changes": "the top layers", "here": "with its top layer of Sb, where the dopant replaces only Si, whose outermost layer is the buried second one"}], "method": {"slab": "The slab has 14 atomic layers, and was built at the bulk's r²SCAN+rVV10 lattice constants. Its lowest two layers are held, as is the underside's ending of H. The top's reconstruction and cover were chosen, and weren't tested against others. The dopant was relaxed from the lattice's sites, and from those with four neighbours in the lattice also with one bond stretched. No other form, such as an interstitial, was searched for. For this record DFT relaxed all but the 64 held atoms of the slab's 256 (Si₂₀₇Sb₁₆H₃₂S), in a periodic cell of 15.37 by 15.37 Å at 90° (2.36 nm²) that is 32.5 Å high.", "dft": "Plane-wave PAW DFT in our DFT code, with a cutoff of 510 eV (around which the plane waves fade out), the single k-point (0.25, 0.25), Gaussian smearing of 0.02 eV and a dipole correction. Structures were converged on r²SCAN+rVV10's own forces, to 0.03 eV/Å unless a doubt says otherwise, by our optimiser, in which a learned potential only chooses the next point. Each energy is then a single point with a search for lower electronic states, magnetic ones included. The values in HSE06-D3(BJ), rev-vdW-DF2 and RPBE are such single points on r²SCAN+rVV10's structures, and not those methods' own minima or saddles. RPBE has no dispersion term, so can put a state that dispersion binds, as it does a large adsorbed molecule, far too high.", "search": "Each slab was relaxed by DFT from the built lattice, with no search for rebuilt forms, so a lower form may exist."}, "known_errors": ["This sort of step missed our check against measurements. Against 6 measured segregation enthalpies on Si(001) and Ge(001), r²SCAN+rVV10 was off by 0.29 eV on average (53% of their mean size), and too low in 4. On the same structures the error was 0.30 eV (53%) in HSE06-D3(BJ), 0.26 eV (47%) in rev-vdW-DF2, 0.28 eV (51%) in RPBE. Of 9 differences over 0.3 eV between those cases, r²SCAN+rVV10 had the right sign in 8, and was off by 0.39 eV (72%) on average. The references are all one laboratory's, from growth that may not have reached equilibrium, and no compound was checked.", "On our structures, mostly of non-metals, VASP's single points repeated 133 of r²SCAN+rVV10's barriers to 0.008 eV on average (1% of their mean size), and 159 reaction energies to 0.012 eV (1%). A finer k-mesh moved such values by under 0.01 eV on average (under 1%), and by 0.17 eV at most.", "Segregation energies can depend more on the k-mesh than that average, where the dopant gives a carrier. A dopant can also give its carrier to the surface's own states, and its energy then needn't have levelled off by the deep reference's layer.", "Energies are electronic ones, extrapolated to no smearing, with no zero-point, thermal or entropy terms and no spin–orbit coupling. They hold for this slab and coverage, and the slab's size wasn't varied for this case."], "doubts": ["Some of these results are doubtful; see the notes after them."], "values": [{"quantity": "segregation energy to the second atomic layer", "definition": "The neutral slab's energy with the S atom there, less that with it in the ninth atomic layer, so it's negative where the shallower site is favoured. There is one S atom to 236 Å² of the face, so neither state is the dilute bulk's.", "eV": {"r²SCAN+rVV10": -0.78, "HSE06-D3(BJ)": -0.82, "rev-vdW-DF2": -0.7, "RPBE": -0.82}, "agreement": "The slab's 3 methods with dispersion agree on the sign, and span 0.12 eV, or 15% of r²SCAN+rVV10's value. RPBE, without dispersion, has the same sign as r²SCAN+rVV10."}, {"quantity": "segregation energy to the third atomic layer (between the dimer rows)", "definition": "As for the value before, at this site.", "eV": {"r²SCAN+rVV10": -0.07, "HSE06-D3(BJ)": -0.25, "rev-vdW-DF2": -0.06, "RPBE": -0.09}, "agreement": "The slab's 3 methods with dispersion agree on the sign, and span 0.19 eV. RPBE, without dispersion, has the same sign as r²SCAN+rVV10."}, {"quantity": "segregation energy to the third atomic layer (under a dimer row)", "definition": "As for the value before, at this site.", "eV": {"r²SCAN+rVV10": -0.24, "HSE06-D3(BJ)": -0.38, "rev-vdW-DF2": -0.18, "RPBE": -0.25}, "agreement": "The slab's 3 methods with dispersion agree on the sign, and span 0.20 eV, or 83% of r²SCAN+rVV10's value. RPBE, without dispersion, has the same sign as r²SCAN+rVV10."}, {"quantity": "segregation energy to the fourth atomic layer (between the dimer rows)", "definition": "As for the value before, at this site.", "eV": {"r²SCAN+rVV10": 0.05, "HSE06-D3(BJ)": -0.03, "rev-vdW-DF2": 0.06, "RPBE": 0.03}, "agreement": "The slab's 3 methods with dispersion lie on both sides of zero, and span 0.09 eV."}, {"quantity": "segregation energy to the fourth atomic layer (under a dimer row)", "definition": "As for the value before, at this site.", "eV": {"r²SCAN+rVV10": 0.05, "HSE06-D3(BJ)": -0.03, "rev-vdW-DF2": 0.08, "RPBE": 0.11}, "agreement": "The slab's 3 methods with dispersion lie on both sides of zero, and span 0.11 eV. RPBE, without dispersion, has the same sign as r²SCAN+rVV10."}, {"quantity": "segregation energy to the sixth atomic layer", "definition": "As for the value before, at this site.", "eV": {"r²SCAN+rVV10": -0.03, "HSE06-D3(BJ)": -0.04, "rev-vdW-DF2": -0.02, "RPBE": -0.03}, "agreement": "The slab's 3 methods with dispersion agree on the sign, and span 0.02 eV."}], "notes": ["HSE06-D3(BJ)'s values are less sure, since the program warned of the state “S in the fourth atomic layer (between the dimer rows)” (dispersion reference change).", "In rev-vdW-DF2 the atoms' moments differ much from r²SCAN+rVV10's in the state “S in the second atomic layer”."], "states": {"about": "All of these are r²SCAN+rVV10's, unless a key names another method. An atom's number is its place in the cell, and a bonded neighbour is any atom within about 1.3 times the sum of the covalent radii, which at a saddle can be a mere contact. Bader's charges are left out where their basins were doubtful, and on a slab with covalent bonds between like atoms, where their signs can mislead. Löwdin's are on another scale, and are too positive by the electrons that their orbitals miss, as their mean shows. Atoms' moments are Hirshfeld's. A slab's gap and edges are those of the whole thin slab at its k-points, surface states and underside included, so they aren't the material's own. Those points omit Γ, so they can overstate even the slab's gap, and serve only to compare states. The dipole is the whole cell's, and is positive where its positive end is on top.", "each": [{"state": "S in the second atomic layer", "formula": "Si₂₀₇Sb₁₆H₃₂S", "forms_relaxed_by_dft": 5, "bonded_neighbours_Å": {"S23": "Si38 2.22, Si39 2.23"}, "loewdin_charges_e": {"S23": -0.25, "mean of all atoms": 0.04}, "moments_muB": {"cell": 0.0, "Sb7": -0.52, "Sb11": 0.51}, "gap_eV": {"r²SCAN+rVV10": 0.93, "HSE06-D3(BJ)": 1.24}, "band_edges_from_the_vacuum_eV": {"r²SCAN+rVV10": {"highest_filled": -4.96, "lowest_empty": -4.03}, "HSE06-D3(BJ)": {"highest_filled": -5.08, "lowest_empty": -3.84}}, "dipole_e_Å": -0.24, "positions_Å": "S23 7.62 5.76 23.00; Si38 5.74 5.77 21.83; Si39 9.49 5.76 21.79"}, {"state": "S in the third atomic layer (between the dimer rows)", "formula": "Si₂₀₇Sb₁₆H₃₂S", "forms_relaxed_by_dft": 3, "bonded_neighbours_Å": {"S38": "Si22 2.30, Si54 2.30, Si58 2.30"}, "loewdin_charges_e": {"S38": -0.07, "mean of all atoms": 0.04}, "gap_eV": {"r²SCAN+rVV10": 0.64, "HSE06-D3(BJ)": 0.92}, "band_edges_from_the_vacuum_eV": {"r²SCAN+rVV10": {"highest_filled": -4.76, "lowest_empty": -4.12}, "HSE06-D3(BJ)": {"highest_filled": -4.84, "lowest_empty": -3.92}}, "dipole_e_Å": -0.36, "positions_Å": "Si22 3.66 5.77 23.09; S38 5.52 5.76 21.74; Si54 5.70 3.81 20.54; Si58 5.70 7.72 20.54"}, {"state": "S in the third atomic layer (under a dimer row)", "formula": "Si₂₀₇Sb₁₆H₃₂S", "forms_relaxed_by_dft": 3, "bonded_neighbours_Å": {"S39": "Si59 2.28, Si55 2.28, Si24 2.28"}, "loewdin_charges_e": {"S39": -0.09, "mean of all atoms": 0.04}, "gap_eV": {"r²SCAN+rVV10": 0.78, "HSE06-D3(BJ)": 1.07}, "band_edges_from_the_vacuum_eV": {"r²SCAN+rVV10": {"highest_filled": -4.9, "lowest_empty": -4.12}, "HSE06-D3(BJ)": {"highest_filled": -4.99, "lowest_empty": -3.92}}, "dipole_e_Å": -0.4, "positions_Å": "Si24 11.38 5.77 23.14; S39 9.61 5.77 21.70; Si55 9.64 3.87 20.44; Si59 9.64 7.67 20.44"}, {"state": "S in the fourth atomic layer (between the dimer rows)", "formula": "Si₂₀₇Sb₁₆H₃₂S", "forms_relaxed_by_dft": 3, "bonded_neighbours_Å": {"S58": "Si75 2.35, Si74 2.36, Si42 2.39"}, "loewdin_charges_e": {"S58": -0.12, "mean of all atoms": 0.04}, "gap_eV": {"r²SCAN+rVV10": 0.36, "HSE06-D3(BJ)": 0.53}, "band_edges_from_the_vacuum_eV": {"r²SCAN+rVV10": {"highest_filled": -4.37, "lowest_empty": -4.01}, "HSE06-D3(BJ)": {"highest_filled": -4.36, "lowest_empty": -3.83}}, "dipole_e_Å": -0.24, "positions_Å": "Si42 5.77 9.61 22.00; S58 5.77 7.77 20.48; Si74 3.85 7.74 19.11; Si75 7.68 7.73 19.11"}, {"state": "S in the fourth atomic layer (under a dimer row)", "formula": "Si₂₀₇Sb₁₆H₃₂S", "forms_relaxed_by_dft": 3, "bonded_neighbours_Å": {"S59": "Si43 2.37, Si39 2.37, Si75 2.44, Si76 2.53"}, "loewdin_charges_e": {"S59": -0.09, "mean of all atoms": 0.04}, "gap_eV": {"r²SCAN+rVV10": 0.27, "HSE06-D3(BJ)": 0.41}, "band_edges_from_the_vacuum_eV": {"r²SCAN+rVV10": {"highest_filled": -4.13, "lowest_empty": -3.86}, "HSE06-D3(BJ)": {"highest_filled": -4.08, "lowest_empty": -3.66}}, "dipole_e_Å": -0.02, "positions_Å": "Si39 9.59 5.74 21.80; Si43 9.58 9.63 21.80; S59 9.58 7.69 20.45; Si75 7.50 7.69 19.17; Si76 11.74 7.68 19.14"}, {"state": "S in the sixth atomic layer", "formula": "Si₂₀₇Sb₁₆H₃₂S", "forms_relaxed_by_dft": 3, "bonded_neighbours_Å": {"S87": "Si102 2.38, Si71 2.44, Si75 2.44, Si103 2.57"}, "loewdin_charges_e": {"S87": -0.1, "mean of all atoms": 0.04}, "gap_eV": {"r²SCAN+rVV10": 0.39, "HSE06-D3(BJ)": 0.54}, "band_edges_from_the_vacuum_eV": {"r²SCAN+rVV10": {"highest_filled": -4.34, "lowest_empty": -3.95}, "HSE06-D3(BJ)": {"highest_filled": -4.28, "lowest_empty": -3.74}}, "dipole_e_Å": -0.17, "positions_Å": "Si71 7.61 3.77 19.26; Si75 7.60 7.77 19.26; S87 7.62 5.77 17.85; Si102 5.70 5.77 16.44; Si103 9.74 5.76 16.39"}, {"state": "S in the ninth atomic layer", "formula": "Si₂₀₇Sb₁₆H₃₂S", "forms_relaxed_by_dft": 3, "bonded_neighbours_Å": {"S139": "Si122 2.42, Si151 2.45, Si155 2.45, Si123 2.52"}, "loewdin_charges_e": {"S139": -0.11, "mean of all atoms": 0.04}, "gap_eV": {"r²SCAN+rVV10": 0.39, "HSE06-D3(BJ)": 0.53}, "band_edges_from_the_vacuum_eV": {"r²SCAN+rVV10": {"highest_filled": -4.36, "lowest_empty": -3.97}, "HSE06-D3(BJ)": {"highest_filled": -4.29, "lowest_empty": -3.76}}, "dipole_e_Å": -0.25, "positions_Å": "Si122 5.70 7.69 15.14; Si123 9.73 7.68 15.23; S139 7.69 7.69 13.75; Si151 7.68 5.68 12.35; Si155 7.68 9.69 12.34"}]}, "notes_on_the_results": {"doubts": ["As DFT relaxed the state “S in the third atomic layer (between the dimer rows)”, Si23–S38 parted.", "The slab is bonded otherwise in the state “S in the third atomic layer (between the dimer rows)” than in “S in the ninth atomic layer” (Si23–S38 parted), so the energy between them includes that rebuilding.", "The slab is bonded otherwise in the state “S in the third atomic layer (under a dimer row)” than in “S in the ninth atomic layer” (Si23–S39 parted), so the energy between them includes that rebuilding.", "In the state “S in the second atomic layer”, Sb7–S23 has opened to 3.15 Å and Sb11–S23 has opened to 3.11 Å, so the dopant doesn't have all of that site's bonds.", "In the state “S in the fourth atomic layer (between the dimer rows)”, Si38–S58 has opened to 2.90 Å, so the dopant doesn't have all of that site's bonds.", "In the deep reference the dopant's electrons are spread out, while with the dopant in a shallower site they're trapped on one or two other atoms. That value includes this trapping, which a hybrid tends to favour."]}, "run_times": ["r²SCAN+rVV10 relaxation in our DFT code, with the learned potential PET-MAD choosing the steps, 27 runs (256 atoms): 338 to 1,249 s each on 16 vCPUs (AMD EPYC, Intel Xeon).", "r²SCAN+rVV10 single point in our DFT code, with a search for lower electronic states, 26 runs (256 atoms): 244 to 2,116 s each on 16 vCPUs (AMD EPYC, Intel Xeon).", "a run of our DFT code that needed more memory (256 atoms): 1,386 s on 16 vCPUs (Intel Xeon).", "r²SCAN+rVV10 single point in our DFT code, with a search for lower electronic states (256 atoms): 650 s on 32 vCPUs (AMD EPYC).", "rev-vdW-DF2 single point in our DFT code, with a search for lower electronic states, 7 runs (256 atoms): 190 to 1,748 s each on 16 vCPUs (AMD EPYC, Intel Xeon).", "RPBE single point in our DFT code, with a search for lower electronic states, 7 runs (256 atoms): 154 to 909 s each on 16 vCPUs (AMD EPYC, Intel Xeon).", "HSE06-D3(BJ) single point in our DFT code, with a search for lower electronic states, 7 runs (256 atoms): 40 to 49 s each on one H100."]}